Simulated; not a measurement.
{"formula": "KNa2YSi6O15", "space_group": "Imma", "property": "point defect", "of": {"defect": "Dy on Na's site"}, "method": {"name": "r²SCAN supercell at one k-point, searched from several starting structures in PBEsol, corrected for its size, and set against HSE06's band edges, with the 4f electrons of Dy held in the core, as many as Dy³⁺ has", "program": "VASP 6.6.1, with our DFT code for the band edges and the permittivity, and pydefect 0.10.1 for the correction", "known_error": "This sort of defect wasn't checked systematically, but donors' levels deeper than 0.1 eV were 0.4 eV from measured ones on average, and anion vacancies' 0.6 eV; any level at which the 4f shell of Dy gains or loses an electron is missing, and so is any charge that needs one; formation energies were 0.5 eV off for Schottky and Frenkel pairs, nearly all in halides, and a like calculation of neutral oxygen vacancies was 0.8 eV off."}, "notes": ["Charges from +2 to 0 were calculated, in a supercell of 100 atoms whose images lie 10.1 Å apart. There, at one mean-value k-point, away from Γ, VASP relaxed eleven defect structures with PBEsol, and then, with r²SCAN, the best at each charge that the defect held. A relaxation stops, often at its first step in the second functional, once it is predicted to gain under 4 meV more in the first or 8 meV in the second, and that gain is counted. One that runs out of steps may have up to 50 meV left. The size correction (after Kumagai and Oba) uses a static permittivity of 5.8 to 7.6 by axis.", "The remaining notes are on the crystal's structure and ground state.", "The gap in r²SCAN is typically 20 to 30% too narrow, by our tests."], "caution": "Some of these results are doubtful; see the notes after them.", "values": {"host_band_gap_eV": 6.71, "stable_charges": [2, 0], "further_charges_may_be_stable": true, "transition_levels": [{"charges": "+2/0", "above_valence_band_eV": 5.67, "below_conduction_band_eV": 1.04}], "formation_energy_with_fermi_level_at_valence_band_top_eV": {"+2": -7.54, "+1": -1.84, "0": 3.8}, "formation_energy_with_fermi_level_in_mid_gap_eV": -0.83, "growth_for_these_energies": {"favours_the_defect": "most", "chemical_potentials_from_elements_at_0_K_eV": {"Dy": -3.5, "Na": -1.3}, "in_equilibrium_with": ["elemental Si", "solid K₃YSi₆O₁₅ (structure by analogy)", "solid SiO₂ from the Materials Project", "solid Dy₂Si₂O₇ from the Materials Project", "solid Y₂Si₂O₇ from the Materials Project"]}, "capture_of_a_carrier": {"charge_before": 0, "captures": "hole", "zero_phonon_line_eV": 5.65, "relaxation_energy_eV": 1.94, "mean_phonon_energy_meV": 65, "huang_rhys_factor": null, "classical_barrier_to_nonradiative_capture_eV": 1.77, "emission_peak_if_radiative_eV": 3.7, "emission_width_at_300_K_eV": 0.91}}, "structure": {"cell": {"a": 8.567, "b": 14.973, "c": 10.611}, "sites": [["K", "4e", 0, 0.25, 0.1803], ["Na", "8g", 0.25, 0.508, 0.25], ["Y", "4a", 0, 0, 0], ["Si", "8h", 0, 0.15, 0.7154], ["Si", "16j", 0.1722, 0.1456, 0.4686], ["O", "4e", 0, 0.25, 0.7749], ["O", "8h", 0, 0.0724, 0.8163], ["O", "8h", 0, 0.1202, 0.408], ["O", "8i", 0.2043, 0.25, 0.429], ["O", "16j", 0.1526, 0.1391, 0.6218], ["O", "16j", 0.1906, 0.0862, 0.0847]], "relaxed_in": "r²SCAN", "starting_structure": "a calculated one from the Materials Project"}, "ground_state": {"method": "r²SCAN", "program": "our DFT code", "energy_above_hull_meV_per_atom": 0, "magnetic_order": "none"}, "notes_on_the_results": {"notes": ["Aligned by the mean electrostatic potential, HSE06's valence-band top lies 0.84 eV below r²SCAN's, and its conduction-band bottom 0.28 eV above r²SCAN's, whose gap is 5.60 eV with the supercell's settings. Unless it is said below, a deep level stays put while those edges move, so its depth changes by that edge's shift.", "The level (+2/0) takes more than one electron at once, but there the charge +1 lies 0.02 eV higher, so near that a negative U isn't shown.", "At a charge of +2, it has 6 O at 2.19 to 2.41 Å, where Na had 6 O at 2.31 to 2.53 Å. At a charge of 0, it has 6 O at 2.20 to 2.71 Å, where Na had 6 O at 2.31 to 2.53 Å, and 2 O atoms have moved 0.7 to 0.8 Å away from the defect's site.", "At a charge of 0 the defect can capture a hole from the valence-band top, which frees 5.65 eV. The atoms then move, by 7.3 amu^½ Å in mass-weighted distance, and give 1.94 eV to phonons, so the emission peaks at 3.70 eV. Of that relaxation, 0.44 eV is the correction for the cell's size, mostly for the ions' polarisation beyond it. The motion and its forces are only those within the cell. By the forces that set off that motion, the phonons' mean energy is 65 meV, and so the Huang–Rhys factor is 30. That makes the band 0.84 eV wide at half its height in the cold, and 0.91 eV at 300 K. The two states' parabolas cross 1.8 eV up, which is the classical barrier to capture without light. Any error in HSE06's gap passes into these energies. This capture is at the level (+1/0), 5.65 eV above the valence-band top and 1.06 eV below the conduction-band bottom. That isn't among the levels above, since the state at a charge of +1 misses being stable by 0.02 eV where it comes nearest. In that state, with one unpaired electron and 75% of the atoms' spin on one Dy, it has 6 O at 2.24 to 2.54 Å, where Na had 6 O at 2.31 to 2.53 Å. Stiff modes rule the phonons' mean energy, and far softer ones the atoms' motion, so that Huang–Rhys factor can't be trusted. This isn't the light of a transition within Dy's own d or f shells, which wasn't calculated. The hole is taken from its band's edge, though by this method it first traps itself in this crystal, by 1.08 eV, which would lower the zero-phonon line by as much. In our tests in GaN, this method's emission peaks were 0.15 to 0.9 eV too low.", "The 4f electrons of Dy are held in the core, so any band edge, level or trapping that they would bring is left out. No run was made at a negative charge, since the search stops where PBEsol shows no level of the defect's own for more electrons, so such a state isn't ruled out.", "O₂ is taken as no richer than at 1000 K and 1 bar, and all else is at 0 K. With the Fermi level less than 3.77 eV above the valence-band top its energy is below zero, so it would form until it had pushed the Fermi level back.", "Only the nearest neighbours are listed, so longer bonds may be left out. HSE06 often makes so wide a gap too narrow, by a few tenths of an eV or, in the widest, by over 2 eV, so levels may lie further from one edge or both than is given, and one just inside the true gap may be missed. The edges' error also passes into the formation energies of charged states, and of those with a shallow or localised carrier."]}, "run_times": {"this_property": ["Our DFT code, r²SCAN single point (50 atoms, 16 k-points): 23 s on 4 vCPUs (AMD EPYC).", "Our DFT code, HSE06 single point with band energies (50 atoms, 16 k-points, bands at 2 k-points): 3.1 min on 32 vCPUs (AMD EPYC).", "Our DFT code, r²SCAN single point with band energies (50 atoms, 36 k-points, bands at 4 k-points): 26 s on 16 vCPUs (AMD EPYC).", "Our DFT code, r²SCAN DFPT Γ-point phonons, permittivity and Born charges with their ground state (50 atoms, 16 k-points, further k-points of its own for the field's response): 2.2 min on 16 vCPUs (AMD EPYC).", "pydefect, finite-size charge corrections, 10 runs: 2 to 4 s each on 4 vCPUs, summing to 30 s.", "Its runs, timed or not, include those on the perfect crystal, and any on an element, but not those behind its hull of competing phases."]}}